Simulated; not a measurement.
{"material": "amorphous SiO₂/largely crystalline HfO₂ with an oxide layer of 75% Ta and 25% Ba", "family": "dipole layers between amorphous silica and largely crystalline hafnia", "design": {"dopant": "Ta", "codopant": "Ba", "share": 25}, "added_cations_1e14_per_cm2": {"Ba": 1.81, "Ta": 5.44}, "method": "Learned potentials made this structure. NEP89 quenched the two films, and PET-MAD relaxed them, and then, with every mass set to 25 u, melted the middle of the stack at 5000 K, held it at 3200 K for 4.5 ps, cooled it to 1400 K in 9 ps and then to 100 K, and relaxed it. r²SCAN at 500 eV (PAW, Γ point, dipole correction) then relaxed it for up to 12 steps, towards 0.12 eV/Å. Atoms tagged 0 stayed where the potentials put them, and those tagged 2 moved as one body. The undoped stacks' and crystalline oxides' values were calculated beforehand in the DFT code, with the same PAW files. A threshold shift is the vacuum step of a blank, which is the same stack with a layer of HfO₂, less this stack's.", "check_against_measurements": "This method missed its check: for six elements, differences between mean shifts were 0.32 V off, where 0.25 was allowed and predicting no change gives 0.44. That supports a large change's direction, and not its size. The other quantities are unchecked. No measured shift was compared for Ba.", "limits": "There is no silicon channel, gate metal or fixed charge, and the layer was put at the interface by hand. The potentials have no explicit long-range electrostatics. PET-MAD's energies favour large dipoles more than r²SCAN's do, so it probably exaggerates differences between layers. The slab's free faces can set its gap. The melt's height is fixed by an assumed volume for each oxide, which the added thickness mostly repeats.", "note": "This is one small glass. Its step scatters from glass to glass by 0.6 to 1.2 V, depending on the layer, so only the mean of many is a prediction. A state's shares are as the DFT code divides it among the atoms, and another division would give other shares.", "zero_of_the_shifts": "The blank only adds HfO₂ to HfO₂, which should shift nothing, yet its vacuum step lies 0.26 ± 0.05 V from that of the stack with no layer, for an unknown cause. So the zero of these shifts is unsure by about that much, and those from the blank were mostly more negative than the measured ones.", "threshold_shift_of_all_cells_V": {"mean": -0.51, "standard_error": 0.082, "cells": 127, "mean_from_the_stack_with_no_layer": -0.246}, "r2SCAN": {"vacuum_step_hafnia_less_silica_eV": -0.238, "slab_gap_eV": 4.25, "highest_filled_state_shares": {"Si": 0.0, "O": 0.95, "Hf": 0.05, "Ta": 0.0, "Ba": 0.0}, "lowest_empty_state_shares": {"Si": 0.31, "O": 0.65, "Hf": 0.0, "Ta": 0.02, "Ba": 0.01}, "threshold_shift_V": -1.594, "largest_force_left_eV_per_angstrom": 0.303, "dopants": {"Ba": {"effective_coordination_number": 6.06, "oxygen_bond_angstrom": 2.772, "share_of_its_oxygens_on_Si": 0.4, "share_of_its_oxygens_on_Hf": 0.47}, "Ta": {"effective_coordination_number": 4.79, "oxygen_bond_angstrom": 1.927, "share_of_its_oxygens_on_Si": 0.22, "share_of_its_oxygens_on_Hf": 0.52}}, "Si_O_Si_bridges": 45, "oxygens_on_one_Si": 6, "O_O_bonds": 0}, "structure_from_the_learned_potentials": {"cell_angstrom": [10.5, 10.5, 30.0], "elements": "Si O O O O Si O Si O O O O O O O O Si O O O O Si Si O Si Si Si Si O O O O O O O O O Si O O O Si Si O O O Si O Si Si Si Si O O Si O O O O O O O Si Si O O Si Si O Si O O Hf O O O Hf O O Hf O Hf Hf Hf O O O Hf Hf Hf O O O O O O O O O O O Hf O Hf Hf O O O Hf Hf O Hf O Hf O O O O O Hf Hf O O O O O Hf O O O O Hf Hf O Hf O O O O O O O Hf Hf Ta O O Ta O O Ba Ta O O Ta O O O O O O Ba Ta O O O Ta O O", "tags": "1111100110011010000000000111011101111111110010011001101101101011000000012121111111212112121212121221222211211111112122222122211122122111222212221111111111111111111111111", "positions_angstrom": [[1.154, 9.964, 11.707], [5.689, 3.047, 10.392], [8.382, 10.167, 13.117], [2.476, 9.592, 12.583], [4.333, 0.53, 10.408], [8.188, 0.898, 6.914], [1.486, 5.811, 5.265], [4.6, 2.05, 11.072], [1.523, 5.482, 9.903], [5.612, 6.841, 7.261], [10.018, 4.666, 8.524], [8.115, 3.382, 9.635], [8.528, 4.794, 14.046], [2.063, 1.444, 7.885], [8.725, 8.755, 10.487], [3.98, 1.221, 5.936], [5.26, 0.381, 6.507], [0.76, 6.857, 7.58], [5.217, 0.581, 8.107], [10.128, 4.132, 6.018], [8.543, 2.496, 7.24], [6.962, 6.324, 8.06], [1.515, 7.2, 6.174], [6.756, 0.891, 6.102], [4.861, 9.972, 9.216], [5.091, 5.168, 14.21], [9.363, 2.557, 10.295], [9.242, 1.01, 12.737], [9.312, 0.175, 5.939], [3.279, 2.992, 11.299], [7.308, 4.857, 11.707], [4.059, 5.118, 12.924], [3.102, 7.544, 6.388], [0.273, 8.583, 11.887], [5.121, 1.634, 12.572], [0.297, 0.714, 12.288], [6.244, 9.382, 9.897], [0.577, 5.026, 11.16], [1.495, 10.359, 10.138], [10.29, 1.689, 9.27], [6.462, 5.447, 9.347], [4.689, 2.281, 14.041], [1.259, 4.335, 5.978], [4.125, 8.691, 8.522], [6.287, 6.168, 13.715], [7.865, 5.227, 7.194], [2.407, 1.551, 6.254], [8.333, 7.27, 12.698], [7.71, 5.72, 13.044], [0.943, 5.465, 8.401], [9.067, 4.085, 7.273], [7.749, 9.134, 9.244], [9.03, 10.469, 16.243], [0.387, 9.993, 7.804], [9.45, 7.734, 11.552], [9.12, 2.115, 13.9], [1.448, 0.438, 5.558], [8.604, 1.588, 11.345], [3.151, 2.898, 13.877], [7.754, 7.709, 8.493], [10.309, 3.619, 11.044], [8.077, 10.421, 8.259], [6.869, 4.184, 10.301], [2.958, 3.954, 12.614], [0.643, 8.482, 5.621], [5.111, 9.277, 6.182], [0.287, 9.986, 6.181], [4.492, 8.036, 7.066], [2.027, 2.975, 5.521], [0.948, 0.635, 8.805], [1.867, 4.512, 7.481], [1.559, 4.731, 12.42], [8.36, 9.8, 23.197], [8.012, 4.619, 19.076], [4.479, 9.793, 24.683], [6.099, 1.623, 17.371], [10.032, 1.342, 20.536], [8.676, 7.949, 19.014], [1.062, 8.309, 19.637], [1.91, 6.44, 19.135], [5.588, 3.6, 14.381], [4.574, 7.879, 20.621], [0.525, 1.039, 24.294], [2.035, 8.837, 14.485], [7.245, 1.051, 22.914], [8.451, 6.34, 21.054], [6.701, 9.527, 15.014], [5.776, 1.046, 24.307], [7.159, 6.538, 19.16], [3.117, 6.284, 23.203], [3.478, 7.917, 18.907], [1.67, 9.786, 24.721], [5.676, 6.034, 20.404], [4.479, 6.288, 24.684], [3.215, 6.344, 21.085], [1.672, 6.284, 24.722], [1.017, 8.693, 16.512], [6.924, 6.3, 24.735], [1.674, 2.785, 24.72], [0.247, 6.188, 18.006], [4.529, 4.544, 22.719], [0.527, 8.037, 24.298], [4.525, 1.041, 22.722], [0.526, 4.536, 24.297], [2.268, 9.928, 19.208], [2.19, 0.236, 15.328], [4.482, 2.796, 24.676], [5.582, 3.155, 19.72], [7.3, 2.574, 18.668], [9.904, 7.829, 20.617], [9.139, 7.573, 15.624], [4.605, 1.27, 20.503], [0.287, 3.079, 19.862], [9.559, 4.51, 20.513], [9.772, 1.051, 22.71], [6.447, 0.781, 19.984], [9.776, 8.045, 22.714], [4.529, 8.036, 22.725], [9.729, 9.8, 24.668], [5.776, 4.546, 24.309], [8.362, 6.3, 23.203], [2.498, 6.569, 17.017], [7.247, 8.048, 22.917], [6.925, 2.797, 24.729], [6.922, 9.797, 24.726], [8.939, 9.763, 21.006], [4.304, 4.514, 20.532], [1.267, 7.004, 14.52], [1.998, 1.036, 22.906], [9.731, 6.294, 24.676], [8.523, 2.801, 21.107], [8.36, 2.8, 23.198], [3.115, 9.787, 23.204], [0.473, 6.008, 20.6], [7.67, 9.829, 19.354], [0.022, 4.88, 15.76], [9.774, 4.548, 22.713], [2.003, 8.035, 22.913], [7.247, 4.553, 22.918], [1.999, 4.536, 22.908], [1.154, 0.264, 20.556], [9.733, 2.796, 24.67], [5.778, 8.044, 24.312], [3.115, 2.788, 23.199], [5.754, 10.474, 16.497], [3.39, 2.789, 21.143], [3.694, 9.78, 20.935], [4.198, 7.331, 16.714], [5.791, 6.812, 17.663], [8.212, 3.212, 16.74], [2.419, 2.918, 17.412], [0.533, 0.299, 16.163], [0.252, 2.192, 15.93], [9.987, 6.233, 11.2], [0.376, 6.815, 16.2], [3.057, 4.756, 19.021], [4.847, 1.056, 15.034], [4.378, 9.354, 17.048], [3.888, 8.162, 14.928], [4.527, 5.706, 15.596], [1.092, 0.499, 17.93], [5.352, 9.295, 12.861], [8.67, 9.276, 14.908], [7.004, 9.58, 17.534], [8.766, 1.128, 18.944], [6.363, 8.425, 20.032], [9.344, 3.474, 15.332], [0.026, 9.669, 14.424], [3.572, 0.98, 18.882]]}, "structure_after_r2SCAN": {"cell_angstrom": [10.5, 10.5, 30.0], "elements": "Si O O O O Si O Si O O O O O O O O Si O O O O Si Si O Si Si Si Si O O O O O O O O O Si O O O Si Si O O O Si O Si Si Si Si O O Si O O O O O O O Si Si O O Si Si O Si O O Hf O O O Hf O O Hf O Hf Hf Hf O O O Hf Hf Hf O O O O O O O O O O O Hf O Hf Hf O O O Hf Hf O Hf O Hf O O O O O Hf Hf O O O O O Hf O O O O Hf Hf O Hf O O O O O O O Hf Hf Ta O O Ta O O Ba Ta O O Ta O O O O O O Ba Ta O O O Ta O O", "tags": "1111100110011010000000000111011101111111110010011001101101101011000000012121111111212112121212121221222211211111112122222122211122122111222212221111111111111111111111111", "positions_angstrom": [[1.172, 10.026, 11.704], [5.701, 3.07, 10.328], [8.449, 10.251, 13.176], [2.495, 9.686, 12.569], [4.355, 0.557, 10.392], [8.188, 0.898, 6.914], [1.486, 5.811, 5.265], [4.618, 2.085, 11.033], [1.565, 5.472, 9.88], [5.612, 6.841, 7.261], [10.018, 4.666, 8.524], [8.138, 3.385, 9.605], [8.628, 4.887, 13.99], [2.063, 1.444, 7.885], [8.772, 8.799, 10.448], [3.98, 1.221, 5.936], [5.26, 0.381, 6.507], [0.76, 6.857, 7.58], [5.217, 0.581, 8.107], [10.128, 4.132, 6.018], [8.543, 2.496, 7.24], [6.962, 6.324, 8.06], [1.515, 7.2, 6.174], [6.756, 0.891, 6.102], [4.861, 9.972, 9.216], [5.156, 5.244, 14.133], [9.378, 2.574, 10.3], [9.29, 1.099, 12.768], [9.312, 0.175, 5.939], [3.297, 3.027, 11.256], [7.365, 4.845, 11.676], [4.1, 5.153, 12.871], [3.102, 7.544, 6.388], [0.302, 8.638, 11.873], [5.187, 1.73, 12.523], [0.315, 0.796, 12.228], [6.254, 9.384, 9.876], [0.62, 5.042, 11.15], [1.52, 10.368, 10.12], [10.284, 1.684, 9.264], [6.473, 5.454, 9.341], [4.776, 2.367, 14.007], [1.259, 4.335, 5.978], [4.125, 8.691, 8.522], [6.348, 6.225, 13.617], [7.865, 5.227, 7.194], [2.407, 1.551, 6.254], [8.369, 7.29, 12.598], [7.77, 5.759, 12.979], [0.943, 5.465, 8.401], [9.067, 4.085, 7.273], [7.758, 9.138, 9.237], [9.252, 10.584, 16.356], [0.387, 9.993, 7.804], [9.505, 7.77, 11.507], [9.19, 2.211, 13.92], [1.448, 0.438, 5.558], [8.605, 1.649, 11.377], [3.229, 2.929, 13.833], [7.754, 7.709, 8.493], [10.34, 3.645, 11.018], [8.077, 10.421, 8.259], [6.894, 4.186, 10.28], [3.003, 3.979, 12.586], [0.643, 8.482, 5.621], [5.111, 9.277, 6.182], [0.287, 9.986, 6.181], [4.492, 8.036, 7.066], [2.027, 2.975, 5.521], [0.948, 0.635, 8.805], [1.867, 4.512, 7.481], [1.597, 4.754, 12.41], [8.399, 10.318, 23.426], [8.06, 5.067, 19.229], [4.519, 10.311, 24.912], [6.127, 1.942, 17.429], [9.954, 1.803, 20.792], [8.736, 8.37, 19.21], [0.993, 8.803, 19.723], [2.046, 6.991, 19.319], [5.663, 3.693, 14.336], [4.633, 8.387, 20.877], [0.565, 1.557, 24.523], [2.192, 8.985, 14.478], [7.284, 1.569, 23.143], [8.483, 6.814, 21.273], [6.897, 9.688, 15.164], [5.816, 1.564, 24.537], [7.209, 6.977, 19.33], [3.156, 6.802, 23.432], [3.46, 8.573, 19.314], [1.71, 10.304, 24.951], [5.707, 6.538, 20.568], [4.519, 6.806, 24.914], [3.259, 6.84, 21.304], [1.711, 6.802, 24.951], [1.017, 8.846, 16.514], [6.964, 6.818, 24.965], [1.714, 3.303, 24.95], [0.638, 6.356, 17.994], [4.569, 5.062, 22.949], [0.567, 8.555, 24.528], [4.565, 1.559, 22.951], [0.566, 5.055, 24.526], [2.331, 10.391, 19.516], [2.373, 0.314, 15.335], [4.522, 3.314, 24.906], [5.611, 3.629, 19.869], [7.244, 2.954, 18.735], [9.935, 8.302, 20.82], [9.233, 7.665, 15.607], [4.639, 1.774, 20.716], [0.248, 3.538, 20.056], [9.538, 4.991, 20.723], [9.812, 1.569, 22.939], [6.462, 1.258, 20.072], [9.816, 8.563, 22.944], [4.569, 8.554, 22.954], [9.769, 10.318, 24.897], [5.816, 5.064, 24.539], [8.402, 6.818, 23.432], [2.912, 7.12, 17.218], [7.287, 8.566, 23.146], [6.965, 3.316, 24.959], [6.962, 10.316, 24.956], [8.946, 10.268, 21.196], [4.36, 5.004, 20.729], [1.521, 7.083, 14.648], [2.038, 1.554, 23.135], [9.77, 6.812, 24.905], [8.54, 3.306, 21.359], [8.4, 3.319, 23.428], [3.155, 10.305, 23.434], [0.481, 6.49, 20.654], [7.712, 10.28, 19.515], [0.056, 5.038, 15.815], [9.814, 5.066, 22.943], [2.042, 8.553, 23.142], [7.286, 5.071, 23.148], [2.038, 5.054, 23.137], [1.114, 0.811, 20.721], [9.772, 3.314, 24.899], [5.818, 8.562, 24.541], [3.154, 3.306, 23.428], [5.915, 10.738, 16.562], [3.436, 3.301, 21.359], [3.727, 10.327, 21.237], [4.524, 7.54, 16.531], [5.986, 7.121, 17.707], [8.293, 3.475, 16.779], [1.834, 3.442, 18.0], [0.734, 0.476, 16.21], [0.324, 2.334, 15.936], [10.065, 6.279, 11.145], [0.477, 7.011, 16.213], [3.123, 5.266, 19.236], [5.064, 1.144, 14.966], [4.596, 9.53, 17.02], [4.102, 8.384, 14.762], [4.65, 5.857, 15.513], [1.293, 0.707, 17.951], [5.66, 9.502, 12.935], [8.854, 9.434, 14.999], [7.18, 9.972, 17.67], [8.78, 1.613, 19.11], [6.392, 8.903, 20.161], [9.415, 3.627, 15.352], [0.162, 9.843, 14.407], [3.572, 1.463, 19.135]]}, "run_times": ["melt and quench of 2 cells with the learned potential PET-MAD, 64 runs (169 atoms): 2,035 to 5,130 s each on 4 vCPUs (AMD EPYC, Intel Xeon).", "r²SCAN relaxation, 128 runs (169 atoms): 124 to 1,449 s each on 16 vCPUs (AMD EPYC, Intel Xeon).", "HSE06 single point, 4 runs (169 atoms): 440 to 736 s each on 16 vCPUs (AMD EPYC, Intel Xeon)."]}